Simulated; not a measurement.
{"formula": "Rb3TbY2S6", "space_group": "C2/m", "property": "band gap", "method": {"name": "HSE06, without phonons or spin–orbit coupling", "program": "our DFT code", "known_error": "In our tests on six semiconductors with 4f electrons in the core, HSE06's gap was narrower than the measured one, mostly an edge of absorption, by 0.35 eV on average and by up to 0.6."}, "notes": ["HSE06's band edges were sought on its k-mesh, at points where the ground state's bands lie at or near their edges, and where its own levels pointed to a narrower gap. So a place that symmetry doesn't fix is usually taken from those bands, and is only rough.", "Real 4f levels can lie within the gap, and absorb light below it.", "Coordinates of k are in the reciprocal axes of the conventional cell.", "The remaining notes are on the crystal's structure and ground state.", "Tb is calculated as trivalent, with its 4f electrons held in the core, so their moment and levels are left out. Its PAW file is pslibrary's, regenerated with an added f projector that was set by agreement with VASP."], "values": {"band_gap_eV": 3.23, "gap_type": "indirect", "valence_top_at": "Γ", "conduction_bottom_at": "zone-boundary point k = (0.5, 0.5, −0.5)", "least_direct_gap_eV": 3.63, "least_direct_gap_at": "near k = (0.5, 0.39, −0.5)"}, "structure": {"cell": {"a": 7.015, "b": 12.151, "c": 7.961, "beta": 107.09}, "sites": [["Rb", "2a", 0, 0, 0], ["Rb", "4g", 0, 0.3334, 0], ["Tb", "2d", 0, 0.5, 0.5], ["Y", "4h", 0, 0.1666, 0.5], ["S", "4i", 0.2307, 0, 0.6943], ["S", "8j", 0.2317, 0.333, 0.6942]], "relaxed_in": "r²SCAN+rVV10", "starting_structure": "a calculated one from the Alexandria database"}, "ground_state": {"method": "r²SCAN+rVV10", "program": "our DFT code", "energy_above_hull_meV_per_atom": 0, "band_gap_eV": 2.63, "magnetic_order_without_4f_moments": "none"}, "run_times": {"this_property": ["Our DFT code, HSE06 single point with band energies (12 atoms, 30 k-points, bands at 5 k-points): 2.4 min on 16 vCPUs (Intel Xeon)."]}}